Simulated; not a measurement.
{"formula": "SrAu3Al2", "space_group": "Cmcm", "property": "Bader charges", "method": {"name": "r²SCAN, with Bader's analysis of the density", "program": "our DFT code", "known_error": "In our tests on over 100 crystals, our DFT code's and VASP's mean charges of an element differed by 0.01 e in the median, and by about 0.3 e at most, in perchlorates, where our DFT code's match a calculation with all the electrons."}, "notes": ["Sites are numbered by element in the order of the structure's list, and are given only where an element's atoms differ by 0.05 e or more.", "A Bader charge is not an oxidation state: in a salt it's usually smaller, and in an alloy it also counts how the atoms share the space.", "Our own script averages the atoms' charges, and gives any maximum of the density on a bond between two like atoms of a non-metal or metalloid to those atoms.", "Electrons between the atoms, as in an electride, count as an atom's unless the density has a maximum there.", "The values leave out spin–orbit coupling."], "values": {"mean_charges_e": {"Sr": 1.47, "Au": -1.72, "Al": 1.84}, "charges_of_unlike_sites_e": {"Au1": -1.62, "Au2": -1.77}, "mean_basin_volumes_Å3": {"Sr": 20.2, "Au": 30.2, "Al": 7.5}}, "structure": {"cell": {"a": 10.728, "b": 8.503, "c": 5.515}, "sites": [["Sr", "4c", 0, 0.1803, 0.25], ["Au", "4c", 0, 0.5679, 0.25], ["Au", "8g", 0.1917, 0.7896, 0.25], ["Al", "8e", 0.2968, 0, 0]], "relaxed_in": "r²SCAN", "starting_structure": "a calculated one from the Alexandria database"}, "ground_state": {"method": "r²SCAN", "program": "our DFT code", "energy_above_hull_meV_per_atom": 0, "magnetic_order": "none"}, "run_times": {"this_property": ["Our DFT code, r²SCAN single point with Bader charges (12 atoms, 360 k-points): 16 s on 16 vCPUs (AMD EPYC)."]}}